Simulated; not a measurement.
{"formula": "TlAg2GaF6", "space_group": "R-3", "property": "band gap", "method": {"name": "HSE06, without phonons or spin–orbit coupling, but for the values that name the coupling", "program": "dft"}, "notes": ["HSE06's band edges were sought on its k-mesh, at points where the ground state's bands lie at or near their edges, and where its own levels pointed to a narrower gap. So a place that symmetry doesn't fix is usually taken from those bands, and is only rough.", "The change that spin–orbit coupling makes to the gap is from HSE06 made self-consistent with it.", "In our tests on five halides of Tl or Pb, HSE06's gap with the coupling was 0.4 to 1.0 eV narrower than the measured one.", "Coordinates of k are in the reciprocal axes of the conventional cell."], "structure": {"cell": {"a": 6.196, "c": 13.946}, "sites": [["Tl", "3a", 0, 0, 0], ["Ag", "6c", 0, 0, 0.2616], ["Ga", "3b", 0, 0, 0.5], ["F", "18f", 0.0104, 0.2548, 0.4214]], "relaxed_in": "r²SCAN", "starting_structure": "a calculated one from the Alexandria database"}, "values": {"band_gap_eV": 4.46, "gap_type": "indirect, but nearly direct", "valence_top_at": "near k = (0.2, 0.2, 1.5)", "conduction_bottom_at": "zone-boundary point k = (0, 0, 1.5)", "least_direct_gap_eV": 4.48, "least_direct_gap_at": "zone-boundary point k = (0, 0, 1.5)", "band_gap_with_spin_orbit_eV": 4.35, "least_direct_gap_with_spin_orbit_eV": 4.37}, "ground_state": {"method": "r²SCAN", "program": "dft", "energy_above_hull_meV_per_atom": 26, "band_gap_eV": 3.37, "band_gap_with_spin_orbit_eV": 3.13, "magnetic_order": "none"}, "notes_on_the_results": {"on_the_method": {"known_error": "In our tests on ten ionic halides to which it gave 4 to 6 eV, HSE06 was 1.1 to 2.6 eV narrower than the measured band gap."}}, "run_times": {"this_property": ["HSE06 single point with band energies, 2 runs (10 atoms): 5 s (3×3×3 k-mesh, bands at 2 k-points) and 17 s (50 k-points, bands at 3 k-points) on 16 vCPUs.", "HSE06+SOC single point with band energies (10 atoms, 3×3×3 k-mesh, bands at 2 k-points): 36 s on 16 vCPUs (AMD EPYC).", "Together these used 15 vCPU-minutes."]}}